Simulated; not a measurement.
{"formula": "Ca3AgAu2", "space_group": "P4/mmm", "property": "plasma frequency and Fermi velocity", "method": {"name": "r²SCAN", "program": "The DFT code and BoltzTraP2 26.3.1", "known_error": "In our tests on 28 metals, its plasma frequencies missed the measured ones by 13% in the median and were mostly too high, most of all in the magnets Fe and FeSn, at 1.7 and 2.6 times the measured."}, "notes": ["BoltzTraP2 interpolated the bands from 889 irreducible k-points. The sums over the Fermi surface are at 300 K, without spin–orbit coupling. The plasma frequency is Drude's, unscreened. All electrons are taken to have one mean free path λ, which isn't calculated. Correlations that make electrons heavier are left out."], "structure": {"cell": {"a": 3.633, "c": 10.888}, "sites": [["Ca", "1a", 0, 0, 0], ["Ca", "2g", 0, 0, 0.3251], ["Ag", "1d", 0.5, 0.5, 0.5], ["Au", "2h", 0.5, 0.5, 0.1661]], "relaxed_in": "r²SCAN", "starting_structure": "a calculated one from the Alexandria database"}, "values": {"plasma_frequency_eV": 6.12, "rms_fermi_velocity_1e5_m_per_s": 7.01, "resistivity_times_mean_free_path_1e-16_ohm_m2": 10.2, "lowest_plasma_frequency_eV": 6.11, "highest_plasma_frequency_eV": 6.12, "resistivity_times_mean_free_path_along_best_axis_1e-16_ohm_m2": 10.1, "resistivity_times_mean_free_path_along_worst_axis_1e-16_ohm_m2": 10.4}, "ground_state": {"method": "r²SCAN", "program": "dft", "energy_above_hull_meV_per_atom": 35, "magnetic_order": "none"}, "notes_on_the_results": {"notes": ["The plasma frequency is 6.11 eV in the ab plane and 6.12 along c, with a root mean square of 6.12. On their own k-mesh, these sums have 0.70 states per eV and atom at the Fermi level.", "The resistivity times λ is 10.1 × 10⁻¹⁶ Ω m² in the ab plane and 10.4 along c, with a harmonic mean of 10.2."]}, "run_times": {"this_property": ["r²SCAN single point with band energies, 2 runs (6 atoms, 324 k-points): 19 s (bands at 60 k-points) and 20 s (bands at 140 k-points) on 4 vCPUs (Intel Xeon).", "r²SCAN single point with band energies, 5 runs (6 atoms, 324 k-points): from 4 s (bands at 320 k-points) to 17 s (bands at 889 k-points) on 16 vCPUs, summing to 47 s.", "BoltzTraP2, band interpolation and Boltzmann transport, 4 runs (6 atoms, 7 bands): from 13 s (60 irreducible k-points) to 18 s (889 irreducible k-points) on 4 vCPUs (Intel Xeon), summing to 62 s.", "Together these used 19 vCPU-minutes."]}}